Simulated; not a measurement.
{"conductor": "CuAl2 (θ phase)", "boundary": "(101)[010] symmetric tilt boundary", "disorientation_deg": 77, "guest": "Mg in place of Cu", "series": ["The resistance that guests add to the (101)[010] symmetric tilt boundary of CuAl2 (θ phase)", "The resistance that Mg adds to conductors' grain boundaries"], "method": "Landauer transmission at zero bias between two semi-infinite perfect crystals, from plane-wave PAW DFT in our DFT code, in r²SCAN, PBEsol and LAK (the meta-GGA of Lebeda, Aschebrock and Kümmel), all on one structure. The junction's potential comes from a slab of 81 atoms, with about 15 Å or more of each crystal, k-points that span 38 Å or more, a Gaussian smearing of 0.1 eV and no search for lower electronic states. Each crystal's potential comes from a bulk run of its own. The plane waves fade out smoothly around 450 eV in r²SCAN, 360 eV in PBEsol and 570 eV in LAK. The conductance per area, G, is averaged over the electrons' energies at 300 K, with the atoms at rest, and is summed over 1,980 inequivalent k-points in r²SCAN, which the program refined. With G₁ and G₂ the perfect crystals' ballistic conductances, the specific resistance is 1/G − (1/G₁ + 1/G₂)/2, a formula that takes the arriving electrons' directions to be randomised. 1 fΩ m² is 10⁻¹⁵ Ω m². Those sizes and methods are of the cell with 4.34 guests per nm². The clean boundary has the same cutoffs, in its own repeat.", "structure_found_by": "The clean boundary is flat, ordered and at 0 K. 2,770 trials on interatomic potentials, ranked by the learned potential PET-MAD, proposed its forms, at the crystal's own composition. r²SCAN relaxed the best in a periodic bicrystal, whose boundaries are about 13 Å apart, and this is the lowest that ended soundly, or the simplest that ties with it. It was then set between two perfect crystals at r²SCAN's lattice, which were held at the offset of that bicrystal's grains, and r²SCAN relaxed the 21 Å between them again, in a slab with about 7 Å or more of each. At 1.08 guests per nm², a learned potential proposed the guest's sites, r²SCAN relaxed 2 of them, and the lowest sound one was taken. Each denser cell starts from that site in a smaller repeat, with no new search, so it needn't be the lowest form at its coverage, and whether it would form wasn't calculated. Every cell was relaxed as a bicrystal with guests at one of its two boundaries, whose grains could part and slide, and then between perfect crystals as the clean one was. The guests are an ordered array, and not a random one. The dilute guest had no moment over 0.1 μB, so no cell has spin.", "tests": "On 15 ordered grain boundaries in 11 conductors, 25 Å of each crystal in the slab changed the resistance by at most 0.5%. Relaxing a region about 10 Å thicker around each of those boundaries changed its resistance by at most 2%. As a second code, SIESTA with TBtrans repeated 200 of our smaller ordered boundaries in PBEsol, on the same structures and by the same formula. Of those, 95 had a guest, and 183 were drawn at random. It gave no result on 2 more. Our DFT code's whole resistance differed from SIESTA's by a median 1.3%, and by at most 20%. In seven null tests, in which the guest was the host's own atom in a shaken supercell, the resistance came within 1.5% of the clean boundary's, and our margin for a real change is twice that. Without the refined run, what the guests add in the main method moved by a median 0.2% of the clean boundary's resistance, and by at most 3%, in 51 cells of 19 cases. A null test at copper's coherent twin was then 3.6% off, so without that run the margin is 7% at a boundary that reflects under a tenth.", "lab_check": "We found no usable measurement of what a known amount of an impurity adds to a boundary's resistance. On elemental metals' clean boundaries this method missed its lab check, as in earlier studies, since real polycrystals resisted up to several times as much.", "the_dilute_site": {"about": "In r²SCAN, PBEsol and RPBE, on r²SCAN's structures, scaled to each method's lattice, at a fixed length and at 0 K. A negative energy favours the boundary over the guest's lowest such site in the bulk. In 20 tests, twice the area moved such an energy by about 0.04 eV on average (3 to 6% of the mean size), and by 0.2 eV at most. The lab check above isn't of these energies.", "sort": "in place of Cu", "distance_from_the_boundary's_plane_A": 1.58, "segregation_energy_eV": {"r²SCAN": -0.36, "PBEsol": -0.23, "RPBE": -0.32}}, "by_coverage": [{"guests_per_nm2": 1.08, "guests'_spacing_along_their_rows_and_between_those_A": [9.8, 9.5], "doubts": ["Some of these results are doubtful; see the notes after them."], "results": {"r²SCAN": {"specific_resistance_fOhm_m2": 0.718, "conductance_per_fOhm_m2": 0.574, "perfect_crystal's_ballistic_conductance_per_fOhm_m2": 0.976, "percent_of_channels_reflected": 41.2, "program's_estimate_of_the_k_sum's_error_in_the_conductance_percent": 0.7}, "PBEsol": {"specific_resistance_fOhm_m2": 0.668, "conductance_per_fOhm_m2": 0.6035, "perfect_crystal's_ballistic_conductance_per_fOhm_m2": 1.01, "percent_of_channels_reflected": 40.3, "program's_estimate_of_the_k_sum's_error_in_the_conductance_percent": 0.7}, "LAK": {"specific_resistance_fOhm_m2": 0.738, "conductance_per_fOhm_m2": 0.5609, "perfect_crystal's_ballistic_conductance_per_fOhm_m2": 0.957, "percent_of_channels_reflected": 41.4, "program's_estimate_of_the_k_sum's_error_in_the_conductance_percent": 0.8}}, "clean_boundary's_specific_resistance_fOhm_m2": {"r²SCAN": 0.669, "PBEsol": 0.637, "LAK": 0.677}, "added_resistance_fOhm_m2": {"r²SCAN": 0.049, "PBEsol": 0.03, "LAK": 0.061}, "added_as_percent_of_the_clean": {"r²SCAN": 7, "PBEsol": 5, "LAK": 9}, "agreement": "All 3 methods with a value have it raise the resistance, by 5% to 9%.", "in_r²SCAN": {"guest's_neighbours_within_1.25_times_its_shortest_bonds_A": {"Cu": [2.55, 2.58], "Al": [2.68, 2.71, 2.75, 2.78, 2.79, 3.02, 3.12, 3.14]}, "widening_over_the_clean_boundary_A": 0.1, "grains'_slide_from_the_start_A": 0.1, "largest_change_in_a_distance_under_3.5_A_from_the_start_A": 0.03, "guest's_Bader_charge_e": "left out, as the program doubted its basins"}, "notes_on_the_results": {"doubts": ["In r²SCAN and PBEsol and LAK this cell or the clean one lacks the second, refined self-consistent run, so their difference is less sure."]}}, {"guests_per_nm2": 4.34, "guests'_spacing_along_their_rows_and_between_those_A": [4.9, 4.7], "doubts": ["Some of these results are doubtful; see the notes after them."], "results": {"r²SCAN": {"specific_resistance_fOhm_m2": 0.815, "conductance_per_fOhm_m2": 0.5441, "perfect_crystal's_ballistic_conductance_per_fOhm_m2": 0.977, "percent_of_channels_reflected": 44.3, "program's_estimate_of_the_k_sum's_error_in_the_conductance_percent": 0.7}, "PBEsol": {"specific_resistance_fOhm_m2": 0.733, "conductance_per_fOhm_m2": 0.581, "perfect_crystal's_ballistic_conductance_per_fOhm_m2": 1.01, "percent_of_channels_reflected": 42.6, "program's_estimate_of_the_k_sum's_error_in_the_conductance_percent": 0.7}, "LAK": {"specific_resistance_fOhm_m2": 0.852, "conductance_per_fOhm_m2": 0.5272, "perfect_crystal's_ballistic_conductance_per_fOhm_m2": 0.957, "percent_of_channels_reflected": 44.9, "program's_estimate_of_the_k_sum's_error_in_the_conductance_percent": 0.7}}, "clean_boundary's_specific_resistance_fOhm_m2": {"r²SCAN": 0.669, "PBEsol": 0.637, "LAK": 0.677}, "added_resistance_fOhm_m2": {"r²SCAN": 0.146, "PBEsol": 0.096, "LAK": 0.175}, "added_as_percent_of_the_clean": {"r²SCAN": 22, "PBEsol": 15, "LAK": 26}, "agreement": "All 3 methods with a value have it raise the resistance, by 15% to 26%.", "in_r²SCAN": {"guest's_neighbours_within_1.25_times_its_shortest_bonds_A": {"Cu": [2.61, 2.64], "Al": [2.75, 2.8, 2.84, 2.86, 2.87, 2.87, 2.97, 3.14, 3.19]}, "widening_over_the_clean_boundary_A": 0.61, "grains'_slide_from_the_start_A": 1.66, "largest_change_in_a_distance_under_3.5_A_from_the_start_A": 1.36, "guest's_Bader_charge_e": 1.54}, "notes_on_the_results": {"doubts": ["From its start at the searched site the grains slid by 1.7 Å, and neighbours' distances changed by up to 1.4 Å. So the boundary has changed its form, and the added resistance includes that.", "In r²SCAN and PBEsol and LAK this cell or the clean one lacks the second, refined self-consistent run, so their difference is less sure."]}}], "the_boundary": {"about": "In r²SCAN, for the clean boundary in the periodic bicrystal. A bond joins unlike atoms within 3.2 Å. An atom is disturbed if its neighbours lie, as a root mean square, over a tenth of the shortest bond from their places in either grain. So small an energy is sensitive to the k-points. ", "lattice_constants_A": [6.001, 6.001, 4.8], "energy_J_m2": 0.232, "excess_volume_A3_per_A2": 0.16, "repeat's_area_A2": 23.1, "the_boundary's_plane_is": "a mirror", "disturbed_atoms_per_nm2": 13.0, "net_bonds_missing_per_nm2": 0.0, "shortest_distances_A": {"bicrystal": {"Al–Al": 2.66, "Al–Cu": 2.4, "Cu–Cu": 2.41}, "bulk": {"Al–Al": 2.7, "Al–Cu": 2.56, "Cu–Cu": 2.4}}}, "structure_at_4.34_guests_per_nm2": {"guest's_place_among_the_atoms_between_counted_from_0": 13, "repeat_in_the_plane_A": [[3.0007, 3.8423, 0.0], [-3.0007, 3.8423, 0.0]], "lower_crystal": {"fills_the_heights_below_A": 2.884, "vectors_A": [[3.0007, 3.8423, 0.0], [-3.0007, 3.8423, 0.0], [0.0, 2.9978, 3.7484]], "atoms_A": [["Cu", -5.974, 4.627, 7.569], ["Cu", -5.974, 6.126, 9.443], ["Al", -2.017, 3.132, 7.229], ["Al", -6.929, 3.78, 9.784], ["Al", -5.018, 2.281, 7.91], ["Al", -3.928, 4.63, 9.103]]}, "atoms_between_A": [["Al", 0.983, 3.966, 3.478], ["Cu", 0.023, 1.625, 3.823], ["Al", -2.022, 3.126, 4.163], ["Al", -0.929, 5.467, 5.348], ["Cu", 0.018, 3.115, 5.702], ["Al", 2.06, 4.617, 6.034], ["Al", -2.066, 3.105, 7.196], ["Cu", 0.035, 4.624, 7.57], ["Al", 0.986, 2.246, 7.893], ["Al", 2.019, 4.595, 9.231], ["Cu", 0.028, 6.112, 9.552], ["Al", -1.004, 3.759, 9.61], ["Al", 0.887, 2.252, 10.768], ["Mg", -2.834, 3.653, 11.8], ["Al", 0.194, 4.655, 11.891], ["Al", 0.937, 1.935, 13.569], ["Cu", 1.757, 4.406, 13.857], ["Al", -2.197, 2.813, 14.396], ["Al", -0.286, 4.33, 15.488], ["Cu", 1.716, 2.841, 15.782], ["Al", -0.324, 1.343, 16.116], ["Al", 0.755, 6.67, 17.336], ["Cu", -1.292, 5.183, 17.678], ["Al", 0.76, 3.682, 18.021], ["Al", -0.333, 1.337, 19.211], ["Cu", -1.294, 3.681, 19.543], ["Al", -0.339, 6.031, 19.885], ["Al", 0.75, 3.678, 21.076], ["Cu", -1.301, 2.187, 21.418], ["Al", -2.265, 4.53, 21.759], ["Al", -0.358, 6.035, 22.947], ["Cu", 1.684, 4.535, 23.296], ["Al", -0.363, 3.04, 23.635]], "upper_crystal": {"fills_the_heights_above_A": 24.229, "vectors_A": [[-3.0007, -3.8423, 0.0], [3.0007, -3.8423, 0.0], [0.0, -2.9978, 3.7484]], "atoms_A": [["Cu", 4.675, 2.193, 21.418], ["Cu", 4.675, 0.694, 23.292], ["Al", 0.718, 3.688, 21.078], ["Al", 5.63, 3.04, 23.633], ["Al", 3.719, 4.539, 21.758], ["Al", 2.63, 2.189, 22.952]]}}, "run_times": ["r²SCAN relaxation between two leads, in our DFT code (57 atoms): 10 s on one H200.", "r²SCAN relaxation of a bicrystal and its third vector, in our DFT code (168 atoms): 74 s on 32 vCPUs (AMD EPYC).", "r²SCAN relaxation of a bicrystal and its third vector, in our DFT code (168 atoms): 11 s on one H200.", "r²SCAN relaxation between two leads, in our DFT code (228 atoms): 17 s on one H100.", "r²SCAN transmission in our DFT code (324 atoms): 395 s on one H100.", "PBEsol transmission in our DFT code (324 atoms): 378 s on one H100.", "LAK transmission in our DFT code (324 atoms): 587 s on one H100.", "r²SCAN transmission in our DFT code, 2 runs (81 atoms): 710 to 820 s each on 32 vCPUs (AMD EPYC, Intel Xeon).", "PBEsol transmission in our DFT code, 2 runs (81 atoms): 455 to 2,052 s each on 32 vCPUs (AMD EPYC, Intel Xeon).", "LAK transmission in our DFT code, 2 runs (81 atoms): 1,059 to 1,171 s each on 32 vCPUs (AMD EPYC).", "r²SCAN relaxation of a bicrystal and its third vector, in our DFT code, 2 runs (42 atoms): 17 to 79 s each on 16 vCPUs (AMD EPYC).", "r²SCAN relaxation between two leads, in our DFT code (57 atoms): 119 s on 32 vCPUs (Intel Xeon)."]}